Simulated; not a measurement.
{"formula": "Sc6CuSe2", "space_group": "P-62m", "property": "a calculation that gave no result", "of": {"calculation": "magnetocrystalline anisotropy", "settings": {"functional": "r2SCAN", "self-consistent": false}}, "method": {"name": "magnetocrystalline anisotropy, for the crystal as relaxed in r²SCAN", "program": "dft"}, "caution": "The crystal's structure or ground state is in some doubt; see the notes after the results.", "structure": {"cell": {"a": 7.483, "c": 3.686}, "sites": [["Sc", "3f", 0.4006, 0, 0], ["Sc", "3g", 0.7472, 0, 0.5], ["Cu", "1a", 0, 0, 0], ["Se", "2d", "1/3", "2/3", 0.5]], "relaxed_in": "r²SCAN", "starting_structure": "a calculated one from the Open Quantum Materials Database"}, "ground_state": {"method": "r²SCAN", "program": "dft", "energy_above_hull_meV_per_atom": 82, "magnetic_order": "ferromagnetic", "kind_of_order_is_decided_in_this_method": false}, "notes_on_the_results": {"notes": ["The anisotropy is not settled, since the spins' response to spin–orbit coupling could not be solved.", "The remaining notes are on the crystal's structure and ground state.", "The magnetic order is undecided, since the lowest states are too close to rank with confidence. DFT often gives a metal weak moments that the real one lacks, so this one's may not be real."]}, "run_times": {"this_calculation": ["r²SCAN single point with force-theorem magnetic anisotropy, stopped by an error (9 atoms, 250 k-points, spin-polarised): 38 s on 16 vCPUs (AMD EPYC)."]}}